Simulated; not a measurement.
{"formula": "Zr3NbRu4", "space_group": "Pmmm", "property": "Bader charges", "method": {"name": "r²SCAN, with Bader's analysis of the density", "program": "our DFT code", "known_error": "In our tests on over 100 crystals, our DFT code's and VASP's mean charges of an element differed by 0.01 e in the median, and by about 0.3 e at most, in perchlorates, where our DFT code's match a calculation with all the electrons."}, "notes": ["Sites are numbered by element in the order of the structure's list, and are given only where an element's atoms differ by 0.05 e or more.", "A Bader charge is not an oxidation state: in a salt it's usually smaller, and in an alloy it also counts how the atoms share the space.", "Our own script averages the atoms' charges, and gives any maximum of the density on a bond between two like atoms of a non-metal or metalloid to those atoms.", "Electrons between the atoms, as in an electride, count as an atom's unless the density has a maximum there."], "values": {"mean_charges_e": {"Zr": 1.55, "Nb": 1.1, "Ru": -1.44}, "charges_of_unlike_sites_e": {"Ru1": -1.55, "Ru2": -1.32, "Ru3": -1.44}, "mean_basin_volumes_Å3": {"Zr": 12.8, "Nb": 14.0, "Ru": 20.6}}, "structure": {"cell": {"a": 3.234, "b": 4.576, "c": 9.129}, "sites": [["Zr", "1a", 0, 0, 0], ["Zr", "2r", 0, 0.5, 0.2537], ["Nb", "1c", 0, 0, 0.5], ["Ru", "1f", 0.5, 0.5, 0], ["Ru", "1h", 0.5, 0.5, 0.5], ["Ru", "2s", 0.5, 0, 0.2568]], "relaxed_in": "r²SCAN", "starting_structure": "a calculated one from the Alexandria database"}, "ground_state": {"method": "r²SCAN", "program": "our DFT code", "energy_above_hull_meV_per_atom": 28, "magnetic_order": "none"}, "run_times": {"this_property": ["Our DFT code, r²SCAN single point with Bader charges (8 atoms, 640 k-points): 31 s on 4 vCPUs (AMD EPYC)."]}}